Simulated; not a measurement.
{"formula": "NiCu3", "space_group": "Pnma", "property": "plasma frequency and Fermi velocity", "method": {"name": "r²SCAN", "program": "The DFT code and BoltzTraP2 26.3.1", "known_error": "In our tests on 28 metals, its plasma frequencies missed the measured ones by 13% in the median and were mostly too high, most of all in the magnets Fe and FeSn, at 1.7 and 2.6 times the measured."}, "notes": ["BoltzTraP2 interpolated the bands from 3536 irreducible k-points. The sums over the Fermi surface are at 300 K, without spin–orbit coupling. The plasma frequency is Drude's, unscreened. All electrons are taken to have one mean free path λ, which isn't calculated. Correlations that make electrons heavier are left out."], "values": {"plasma_frequency_eV": 5.26, "rms_fermi_velocity_1e5_m_per_s": 5.03, "resistivity_times_mean_free_path_1e-16_ohm_m2": 9.42, "lowest_plasma_frequency_eV": 5.14, "highest_plasma_frequency_eV": 5.35, "resistivity_times_mean_free_path_along_best_axis_1e-16_ohm_m2": 8.53, "resistivity_times_mean_free_path_along_worst_axis_1e-16_ohm_m2": 10.4}, "structure": {"cell": {"a": 4.328, "b": 8.221, "c": 5.009}, "sites": [["Ni", "4c", 0.0822, 0.25, 0.128], ["Cu", "4c", 0.0824, 0.25, 0.6242], ["Cu", "8d", 0.2477, 0.5006, 0.875]], "relaxed_in": "r²SCAN", "starting_structure": "a calculated one from the Alexandria database"}, "ground_state": {"method": "r²SCAN", "program": "dft", "energy_above_hull_meV_per_atom": 29, "magnetic_order": "none"}, "notes_on_the_results": {"notes": ["The plasma frequency is 5.35 eV along c, 5.27 along a and 5.14 along b, with a root mean square of 5.26. On their own k-mesh, these sums have 0.47 states per eV and atom at the Fermi level.", "The resistivity times λ is 8.53 × 10⁻¹⁶ Ω m² along a, 9.52 along c and 10.4 along b, with a harmonic mean of 9.42."]}, "run_times": {"this_property": ["r²SCAN single point with band energies, 17 runs (16 atoms, 252 k-points): from 17 s (bands at 90 k-points) to 93 s (bands at 505 k-points) on 16 vCPUs, summing to 15 min.", "BoltzTraP2, band interpolation and Boltzmann transport, 4 runs (16 atoms, 12 bands): from 8 s (90 irreducible k-points) to 17 s (1,320 irreducible k-points) on 4 vCPUs (Intel Xeon), summing to 44 s.", "BoltzTraP2, band interpolation and Boltzmann transport (16 atoms, 12 bands, 3,536 irreducible k-points): 47 s on 32 vCPUs (AMD EPYC).", "Together these used 4.5 vCPU-hours."]}}